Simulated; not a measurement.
{"formula": "CuRhSiS4", "space_group": "Imma", "property": "surface energy and band edges", "of": {"face": "(1 0 1)", "termination": "half a plane of Si, with Cu at 0.67 Å beneath it as cut"}, "method": {"name": "r²SCAN on a slab, with HSE06 for the band edges that are marked so", "program": "dft", "known_error": "In our tests on ten faces, ionisation energies were on average 0.4 eV off in HSE06 and 0.8 in r²SCAN, and up to 1.1 and 1.7 too low (MgO), and seven faces' affinities 0.3 and 0.4 eV off on average, and up to 0.9 and 1.2; the surface energy is untested."}, "notes": ["The band edges given are the crystal's own.", "Broken Si–S bonds may be left dangling, and a face that rebonds can have a far lower energy and other band edges.", "The surface stress is rough: in our test on one face of a metal, it went from 0.8 to 1.9 N/m with the mesh and the thickness.", "The cut leaves half of one plane on each side, and a face that ends in a whole plane can have very different values.", "The cut breaks 7.3 Si–S (2.28 to 2.35 Å) and 4.8 Cu–S (2.25 Å) bonds per nm², for the two new faces together.", "The slab is bare and stoichiometric. A learned potential (PET-OMat) chose its cut and starting positions, from which r²SCAN relaxed it, with its middle held. A reconstruction may have been missed.", "The remaining notes are on the crystal's structure and ground state.", "r²SCAN puts Cu's and Ag's filled d levels too high, so such a compound's gap is typically 0.6 to 1.1 eV too narrow, and can close."], "caution": "Some of these results are doubtful; see the notes after them.", "values": {"surface_energy_J_per_m2": 0.92, "ionisation_energy_eV": 5.6, "electron_affinity_eV": 4.52, "ionisation_energy_hse06_eV": 5.95, "electron_affinity_hse06_eV": 4.15, "work_function_eV": 5.6, "gap_at_face_eV": 0.0, "tensile_surface_stress_averaged_over_directions_N_per_m": -0.1, "outer_atoms_move_out_from_slab_middle_A": {"Si": 0.03}}, "structure": {"cell": {"a": 6.84, "b": 6.992, "c": 9.653}, "sites": [["Cu", "4e", 0, 0.25, 0.6198], ["Rh", "4a", 0, 0, 0], ["Si", "4c", 0.25, 0.25, 0.25], ["S", "8h", 0, 0.0198, 0.2444], ["S", "8i", 0.2308, 0.25, 0.0146]], "relaxed_in": "r²SCAN", "starting_structure": "a guess, made by putting other elements into another crystal's structure, and relaxing or resizing it with learned potentials", "slab": {"atoms": 84, "thickness_A": 16.7, "surface_cell": {"a": 6.87, "b": 12.04, "gamma": 91.2}}}, "ground_state": {"method": "r²SCAN", "program": "dft", "energy_above_hull_meV_per_atom": 0, "magnetic_order": "none"}, "notes_on_the_results": {"notes": ["The face has states of its own at the Fermi level. Moments or a larger reconstruction could open a gap and lower the energy.", "The band edges in HSE06 rest on its gap for the crystal, of 1.80 eV. In our tests on eight semiconductors of Ru or Ir, HSE06's gaps were 0.3 eV wider than measured on average, and r²SCAN's were the nearer in six.", "HSE06 was run on a mesh that is coarse for a slab with no gap, so its band edges are less sure.", "Another cut of this face gives 0.91 J/m², as the mean of its two sides."]}, "run_times": {"this_property": ["The learned potential PET-OMat, first guess at the structure, which DFT may not use (14 atoms): 9 s on 4 vCPUs (AMD EPYC).", "The learned potential PET-OMat, screening and relaxations of candidate slabs, 3 runs (at most 128 atoms): from 73 s (1 face) to 13 min (12 faces) on 16 vCPUs (AMD EPYC), summing to 16 min.", "r²SCAN single point, 24 runs: from 14 s (42 atoms, 9 k-points, cell with vacuum) to 4.0 min (140 atoms, 15 k-points, cell with vacuum) on 16 vCPUs (AMD EPYC), summing to 27 min.", "r²SCAN single point, 5 runs: from 8 s (14 atoms, 45 k-points) to 28 s (28 atoms, 9 k-points, cell with vacuum) on 4 vCPUs (AMD EPYC), summing to 75 s.", "r²SCAN relaxation in a fixed cell, 10 runs (cell with vacuum): from 16 s (28 atoms, 9 k-points, 5 steps) to 4.2 min (140 atoms, 8 k-points, 6 steps) on 16 vCPUs (AMD EPYC), summing to 13 min.", "r²SCAN single point with band energies, 2 runs (15 k-points, bands at 17 k-points, cell with vacuum): 97 s (84 atoms) and 8.1 min (140 atoms) on 16 vCPUs (AMD EPYC).", "r²SCAN single point with band energies, 2 runs (14 atoms, bands at 1 k-point): 7 s (3×3×3 k-mesh) and 9 s (4×4×4 k-mesh) on 4 vCPUs (AMD EPYC).", "HSE06 single point with band energies (14 atoms, 4×4×4 k-mesh, bands at 1 k-point): 34 s on 16 vCPUs (AMD EPYC).", "HSE06 single point, 4 runs (cell with vacuum): from 83 s (28 atoms, 9 k-points) to 8.9 min (84 atoms, 6 k-points) on 16 vCPUs (AMD EPYC), summing to 17 min.", "Together these used 22 vCPU-hours.", "These runs were for 6 cuts of its faces together."]}}